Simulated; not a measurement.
{"formula": "Rb4CaCd3F12", "space_group": "Im-3m", "property": "elastic stiffness", "method": {"name": "r²SCAN, from the stresses under strains of about 1% with the atoms relaxed, at 0 K", "program": "dft", "known_error": "In our tests of r²SCAN on semiconductors and insulators without moments, the bulk modulus was typically 6% from the measured one (167 crystals), and the shear modulus 4%, mostly too high (57)."}, "notes": ["The constants are the independent ones, in Voigt's notation.", "The first three moduli are a polycrystal's, as Hill's means of Reuss's and Voigt's bounds, and they give the sound speeds and the Debye temperature. The hydrostatic bulk modulus is a single crystal's, in the limit of zero pressure. The minimum conductivity is Cahill's estimate of what vibrations alone would carry in the same solid fully disordered, at high temperature, and isn't the crystal's.", "An elastically stable crystal can still have unstable vibrations.", "The remaining notes are on the crystal's structure and ground state.", "The gap of a halide in r²SCAN is typically 25 to 35% too narrow, by our tests."], "structure": {"cell": {"a": 8.847}, "sites": [["Rb", "8c", 0.25, 0.25, 0.25], ["Ca", "2a", 0, 0, 0], ["Cd", "6b", 0, 0.5, 0.5], ["F", "12d", 0.25, 0, 0.5], ["F", "12e", 0.2506, 0, 0]], "relaxed_in": "r²SCAN", "starting_structure": "a calculated one from the Alexandria database"}, "values": {"bulk_modulus_GPa": 62.8, "shear_modulus_GPa": 27.0, "young_modulus_GPa": 70.9, "poisson_ratio": 0.31, "elastically_stable": true, "elastic_constants_GPa": {"C11": 123, "C12": 32.9, "C44": 19.0}, "density_g_per_cm3": 4.54, "hydrostatic_bulk_modulus_GPa": 62.8, "bulk_modulus_bounds_GPa": [62.8, 62.8], "shear_modulus_bounds_GPa": [24.7, 29.4], "universal_anisotropy_index": 0.95, "bulk_over_shear_modulus": 2.32, "young_moduli_along_x_y_z_GPa": [109, 109, 109], "linear_compressibilities_along_x_y_z_per_TPa": [5.31, 5.31, 5.31], "longitudinal_sound_speed_km_per_s": 4.66, "transverse_sound_speed_km_per_s": 2.44, "mean_sound_speed_km_per_s": 2.73, "debye_temperature_K": 314, "minimum_lattice_thermal_conductivity_W_per_m_K": 0.79}, "ground_state": {"method": "r²SCAN", "program": "dft", "energy_above_hull_meV_per_atom": 0, "magnetic_order": "none"}, "run_times": {"this_property": ["r²SCAN relaxation in a fixed cell for the elastic constants, 2 runs (20 atoms, 4×4×4 k-mesh, 3 steps): 14 to 15 s each on 16 vCPUs (Intel Xeon)."]}}